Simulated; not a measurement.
{"formula": "CeSeF", "space_group": "P4/nmm", "property": "effective masses", "method": {"name": "r²SCAN without spin–orbit coupling or phonons, as the bare bands' conductivity masses, averaged over each edge's carriers at 300 K", "program": "The DFT code and BoltzTraP2 26.3.1", "known_error": "We have no test on magnets or on bands as narrow as its holes', whose masses depend strongly on the functional, and whose real carriers often hop as small polarons."}, "notes": ["A carrier's mass is the harmonic mean over directions.", "The distance to the next band is the least at one k-point, among the states within 0.1 eV of the edge.", "The masses are averaged over magnetic domains.", "The moments are held in their order, which a real crystal may have lost at 300 K. Another order, even of nearly the same energy, can halve or double a heavy mass.", "Values are capped at 50 mₑ. A heavier mass is only rough, and the interpolation's noise can make it far too light.", "The remaining notes are on the crystal's structure and ground state.", "r²SCAN leaves the 4f electron of trivalent Ce at the Fermi level, which can make an insulator a metal. A partly filled 4f shell has several states in r²SCAN, and a calculation can end in one that is up to 0.1 eV per atom above the lowest.", "Beside the open 4f shell of trivalent Ce, Eu or Yb, the gap in r²SCAN usually opens at the 4f levels, and was 4 to 8 times too narrow in our tests on five oxides.", "r²SCAN can choose the wrong magnetic order, or give one to a crystal that really has none."], "caution": "Some of these results are doubtful; see the notes after them.", "values": {"electron_mass_mₑ": 0.6, "electron_masses_by_direction_mₑ": {"in the ab plane": 0.47, "along c": 1.5}, "electron_density_of_states_mass_mₑ": 0.64, "effective_density_of_conduction_states_at_300_K_per_cm3": 1.3e+19, "conduction_bottom_at": "Γ", "distance_to_the_next_conduction_band_of_its_spin_eV": 0.18, "hole_mass_mₑ": 6.0, "hole_masses_by_direction_mₑ": {"in the ab plane": 4.0, "along c": "over 50"}, "hole_density_of_states_mass_mₑ": 6.9, "effective_density_of_valence_states_at_300_K_per_cm3": 4.6e+20, "valence_top_at": "Γ", "distance_to_the_next_valence_band_of_its_spin_eV": 1.0}, "structure": {"origin_choice": 2, "cell": {"a": 4.097, "c": 7.17}, "sites": [["Ce", "2c", 0.25, 0.25, 0.2183], ["Se", "2c", 0.25, 0.25, 0.6498], ["F", "2a", 0.75, 0.25, 0]], "relaxed_in": "r²SCAN", "starting_structure": "a calculated one, made by putting other elements into a structure from the Materials Project or the Crystallography Open Database and relaxing it with the learned potential PET-OMat"}, "ground_state": {"method": "r²SCAN", "program": "dft", "energy_above_hull_meV_per_atom": 0, "magnetic_order": "antiferromagnetic", "kind_of_order_is_decided_in_this_method": false}, "notes_on_the_results": {"notes": ["Holes, whose edge lies at Γ: 3.98 mₑ in the ab plane and 8600 along c, with a harmonic mean of 5.96. Their density-of-states mass, with all bands and valleys, is 6.93 mₑ. At the edge's own wavevector, the next band of its spin lies 1.00 eV lower. Among the states within 0.1 eV of the edge, that vertical distance is no smaller.", "The gap of these bands, 0.58 eV, is well under HSE06's, 1.89, so their edges may be other states than the real ones, or have other shapes.", "The conduction band may be cerium's 4f, which r²SCAN misplaces.", "The remaining notes are on the crystal's structure and ground state.", "The magnetic order is undecided, since the lowest states are too close to rank with confidence.", "The gap depends on the order: in r²SCAN and on the same k-points, another state, with a net moment of 1.0 μB per formula unit, has a gap that is 0.13 eV narrower.", "A distortion to a lower symmetry strains the crystal by up to 0.3%, which is averaged out in the structure that is given."]}, "run_times": {"this_property": ["r²SCAN single point with band energies, 6 runs (6 atoms, 720 k-points, spin-polarised): from 3.9 min (bands at 320 k-points) to 5.8 min (bands at 71 k-points) on 16 vCPUs (Intel Xeon), summing to 27 min.", "BoltzTraP2, band interpolation and Boltzmann transport (6 atoms, 10 bands, 264 irreducible k-points): 21 s on 4 vCPUs (AMD EPYC).", "Together these used 7.4 vCPU-hours."]}}